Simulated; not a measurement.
{"formula": "C16H14CoN8", "space_group": "P2_1/c", "property": "electric field gradients and quadrupole couplings", "method": {"name": "r²SCAN+rVV10", "program": "dft", "known_error": "In our tests on 74 crystals, none a known magnet or with a U, 83 quadrupole couplings lay typically 10% from the measured ones, but small ones can be far off, and in four salts with nearly degenerate d orbitals Fe's Mössbauer splittings were mostly 1.6 to 3 times too large."}, "notes": ["The gradients are for atoms at rest. Vzz is the tensor's principal value of largest size. A coupling is the size of eQVzz/h, for the isotope's tabulated quadrupole moment Q (Stone, IAEA, INDC(NDS)-0833, 2021). A site's number counts its element's sites in the structure's order.", "The gradients are those of the magnetic state, whose order, uneven filling of the orbitals or slight distortion can give a site a gradient or an asymmetry that the structure's symmetry forbids. Where it makes a site's atoms differ, the largest is given. An NQR line leaves out the hyperfine field of that order, which would split it.", "Our tests had no ²H, and no ¹⁴N in a molecule. Where water or a CH₃, NH₃ or NH₄ group turns, a measured coupling is an average, and can be far smaller.", "The remaining notes are on the crystal's structure and ground state.", "Without a U, the gap in r²SCAN+rVV10 of a compound with moments on an open d shell can be several times too narrow.", "r²SCAN+rVV10 can choose the wrong magnetic order, or give one to a crystal that really has none."], "caution": "Some of these results are doubtful; see the notes after them.", "structure": {"cell": {"a": 8.95, "b": 12.81, "c": 7.273, "beta": 101.58}, "sites": [["Co", "2a", 0, 0, 0], ["C", "4e", 0.1032, 0.2262, 0.0387], ["C", "4e", 0.1681, 0.5984, 0.8929], ["C", "4e", 0.1813, 0.596, 0.205], ["C", "4e", 0.1985, 0.1886, 0.5837], ["C", "4e", 0.3032, 0.112, 0.1183], ["C", "4e", 0.3542, 0.2041, 0.6502], ["C", "4e", 0.4059, 0.1929, 0.1666], ["C", "4e", 0.4619, 0.1148, 0.6995], ["N", "4e", 0.1166, 0.5769, 0.7372], ["N", "4e", 0.1448, 0.5706, 0.3439], ["N", "4e", 0.1539, 0.1278, 0.0558], ["N", "4e", 0.2331, 0.6276, 0.0605], ["H", "4e", 0.0185, 0.735, 0.5121], ["H", "4e", 0.1509, 0.1104, 0.5697], ["H", "4e", 0.3391, 0.0312, 0.1296], ["H", "4e", 0.4079, 0.0505, 0.76], ["H", "4e", 0.497, 0.0856, 0.5731], ["H", "4e", 0.4351, 0.6387, 0.702], ["H", "4e", 0.5254, 0.1761, 0.2198]], "relaxed_in": "r²SCAN+rVV10", "starting_structure": "a measured one from the Crystallography Open Database"}, "values": {"sites": {"Co": {"Vzz_1e21_V_per_m2": 10.2, "asymmetry": 0.76, "Vzz_axis": "at 56° to its shortest bond (to N)", "isotope": "59Co", "quadrupole_coupling_size_MHz": 104, "highest_NQR_line_MHz": 20.9}, "C1": {"Vzz_1e21_V_per_m2": 3.2, "asymmetry": 0.75}, "C2": {"Vzz_1e21_V_per_m2": -2.55, "asymmetry": 0.15}, "C3": {"Vzz_1e21_V_per_m2": -2.6, "asymmetry": 0.18}, "C4": {"Vzz_1e21_V_per_m2": 2.59, "asymmetry": 0.17}, "C5": {"Vzz_1e21_V_per_m2": 3.07, "asymmetry": 0.74}, "C6": {"Vzz_1e21_V_per_m2": 3.96, "asymmetry": 0.2}, "C7": {"Vzz_1e21_V_per_m2": 2.67, "asymmetry": 0.1}, "C8": {"Vzz_1e21_V_per_m2": 0.76, "asymmetry": 0.42}, "N1": {"Vzz_1e21_V_per_m2": -2.79, "asymmetry": 0.91, "isotope": "14N", "quadrupole_coupling_size_MHz": 1.38, "highest_NQR_line_MHz": 1.35}, "N2": {"Vzz_1e21_V_per_m2": -2.91, "asymmetry": 0.86, "isotope": "14N", "quadrupole_coupling_size_MHz": 1.44, "highest_NQR_line_MHz": 1.39}, "N3": {"Vzz_1e21_V_per_m2": -6.9, "asymmetry": 0.17, "isotope": "14N", "quadrupole_coupling_size_MHz": 3.41, "highest_NQR_line_MHz": 2.7}, "N4": {"Vzz_1e21_V_per_m2": 8.01, "asymmetry": 0.41, "isotope": "14N", "quadrupole_coupling_size_MHz": 3.96, "highest_NQR_line_MHz": 3.37}, "H1": {"Vzz_1e21_V_per_m2": 2.79, "asymmetry": 0.08, "isotope": "2H", "quadrupole_coupling_size_MHz": 0.193, "highest_NQR_line_MHz": 0.148}, "H2": {"Vzz_1e21_V_per_m2": 2.9, "asymmetry": 0.08, "isotope": "2H", "quadrupole_coupling_size_MHz": 0.2, "highest_NQR_line_MHz": 0.154}, "H3": {"Vzz_1e21_V_per_m2": 2.83, "asymmetry": 0.07, "isotope": "2H", "quadrupole_coupling_size_MHz": 0.196, "highest_NQR_line_MHz": 0.15}, "H4": {"Vzz_1e21_V_per_m2": 2.79, "asymmetry": 0.04, "isotope": "2H", "quadrupole_coupling_size_MHz": 0.193, "highest_NQR_line_MHz": 0.147}, "H5": {"Vzz_1e21_V_per_m2": 2.76, "asymmetry": 0.03, "isotope": "2H", "quadrupole_coupling_size_MHz": 0.191, "highest_NQR_line_MHz": 0.144}, "H6": {"Vzz_1e21_V_per_m2": 2.75, "asymmetry": 0.05, "isotope": "2H", "quadrupole_coupling_size_MHz": 0.19, "highest_NQR_line_MHz": 0.145}, "H7": {"Vzz_1e21_V_per_m2": 2.85, "asymmetry": 0.08, "isotope": "2H", "quadrupole_coupling_size_MHz": 0.197, "highest_NQR_line_MHz": 0.151}}}, "ground_state": {"method": "r²SCAN+rVV10", "program": "dft", "energy_above_hull_meV_per_atom": 227, "magnetic_order": "ferromagnetic", "kind_of_order_is_decided_in_this_method": false}, "notes_on_the_results": {"notes": ["By Löwdin's projections, Co's d orbitals hold 7.23 electrons, and dxy + dx²−y² − (dxz + dyz)/2 − dz² is +0.38, with z along the axis of Vzz. These counts move charge from anions to cations, so they compare only between sites with like neighbours, and to about 0.03 electron. A positive imbalance makes Vzz more positive, but uneven p orbitals, which aren't counted, often outweigh it.", "Where the asymmetry is near 1, Vzz's sign and axis say little.", "The remaining notes are on the crystal's structure and ground state.", "The magnetic order is undecided, since the lowest states are too close to rank with confidence. The spins lie 7.3 Å or more apart and hardly couple, so they would be paramagnetic at all but the lowest temperatures.", "The gap depends on the order: in r²SCAN+rVV10 and on the same k-points, another state, with opposed spins and no net moment, has a gap that is 0.25 eV wider."]}, "run_times": {"this_property": ["r²SCAN+rVV10 single point with electric field gradients, with its SCF unconverged (78 atoms, 48 k-points, spin-polarised): 7.8 min on 16 vCPUs (AMD EPYC).", "r²SCAN+rVV10 single point with electric field gradients (78 atoms, 48 k-points, spin-polarised): 4.5 min on 16 vCPUs (AMD EPYC).", "r²SCAN+rVV10 single point (78 atoms, 48 k-points, spin-polarised): 7.8 min on 32 vCPUs (AMD EPYC).", "Together these used 7.5 vCPU-hours."]}}